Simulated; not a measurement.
{"formula": "Ni3Au2Ga2", "space_group": "R-3m", "property": "plasma frequency and Fermi velocity", "method": {"name": "r²SCAN", "program": "The DFT code and BoltzTraP2 26.3.1", "known_error": "In our tests on 28 metals, its plasma frequencies missed the measured ones by 13% in the median and were mostly too high, most of all in the magnets Fe and FeSn, at 1.7 and 2.6 times the measured."}, "notes": ["BoltzTraP2 interpolated the bands from 213 irreducible k-points. The sums over the Fermi surface are at 300 K, without spin–orbit coupling. The plasma frequency is Drude's, unscreened. All electrons are taken to have one mean free path λ, which isn't calculated. Correlations that make electrons heavier are left out."], "values": {"plasma_frequency_eV": 5.65, "rms_fermi_velocity_1e5_m_per_s": 5.63, "resistivity_times_mean_free_path_1e-16_ohm_m2": 8.93, "lowest_plasma_frequency_eV": 5.2, "highest_plasma_frequency_eV": 5.86, "resistivity_times_mean_free_path_along_best_axis_1e-16_ohm_m2": 8.52, "resistivity_times_mean_free_path_along_worst_axis_1e-16_ohm_m2": 9.89}, "structure": {"cell": {"a": 4.081, "c": 20.245}, "sites": [["Ni", "3a", 0, 0, 0], ["Ni", "6c", 0, 0, 0.2665], ["Au", "6c", 0, 0, 0.1294], ["Ga", "6c", 0, 0, 0.3872]], "relaxed_in": "r²SCAN", "starting_structure": "a calculated one from the Alexandria database"}, "ground_state": {"method": "r²SCAN", "program": "dft", "energy_above_hull_meV_per_atom": 81, "magnetic_order": "none"}, "notes_on_the_results": {"notes": ["The plasma frequency is 5.86 eV in the ab plane and 5.20 along c, with a root mean square of 5.65. On their own k-mesh, these sums have 0.54 states per eV and atom at the Fermi level.", "The resistivity times λ is 8.52 × 10⁻¹⁶ Ω m² in the ab plane and 9.89 along c, with a harmonic mean of 8.93."]}, "run_times": {"this_property": ["r²SCAN single point with band energies, 2 runs (7 atoms, 500 k-points): 15 s (bands at 98 k-points) and 21 s (bands at 213 k-points) on 4 vCPUs (AMD EPYC).", "r²SCAN single point with band energies (7 atoms, 500 k-points, bands at 320 k-points): 10 s on 16 vCPUs (AMD EPYC).", "BoltzTraP2, band interpolation and Boltzmann transport, 2 runs (7 atoms, 4 bands): 9 s (98 irreducible k-points) and 9 s (213 irreducible k-points) on 4 vCPUs (AMD EPYC).", "Together these used 6.3 vCPU-minutes."]}}